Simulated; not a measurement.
{"property": "XPS core-level shifts at a defect", "host": "α-quartz SiO₂", "formula": "SiO2", "space_group": "P3_221", "defect": "C on a site of Si next to Sn on a site of Si", "symbol": "C_Si–Sn_Si(0)", "charge": 0, "series": ["Core-level shifts of C in α-quartz SiO₂", "Core-level shifts of Sn in α-quartz SiO₂", "Core-level shifts of the host's atoms around a guest on a site of Si next to Sn on a site of Si in α-quartz SiO₂"], "method": "Every value is calculated by DFT, and not measured, in the plane-wave PAW program VASP 6.6.1. The cell has 144 sites, on a lattice from r²SCAN in our DFT code, with one mean-value k-point, a cutoff of 410 eV and the PAW files C, O, Si_GW and Sn_d. The start is the lowest state of this charge in an earlier search of many sites, shapes and spins, in r²SCAN and HSE06. Its relaxation is in the meta-GGA r²SCAN, as a closed shell. That state's bonds, charges and core levels are used to choose at most three atoms, within 5.5 Å of the defect. On that structure, r²SCAN, the screened hybrid HSE06 and the GGA PBEsol give each one's binding energy as the difference of two total energies (ΔSCF), without and with a whole core hole. Its electron leaves the cell, the valence electrons relax, and the atoms and the other core electrons are held. The hole has no spin, and there is no spin–orbit coupling. Such an energy holds a constant of the PAW file, so only its shift is given, from a reference in the same supercell. Our own code aligns each cell with the perfect one by its far atoms' core levels, and takes out the potential of a charged defect's images, as Kumagai and Oba's point charges (Phys. Rev. B 89, 195205) in the crystal's calculated static permittivity. Bader charges are from critic2, with the smooth valence density summed in the whole density's basins, so they can differ from all-electron ones. The warm-ups start from neutral atoms' density, which in a charged cell draws a harmless warning from VASP's mixer (BRMIX).", "definitions": "A positive shift is to a higher binding energy. It's that between two peaks of one sample, with one Fermi level, in the limit of few defects. A defect that moves the Fermi level also moves all the peaks together, which isn't counted. A charged defect's own potential is counted, with no screening by free carriers or by a nearby defect of the other sign. The initial-state part is from the Kohn–Sham core level in the ground state, and the screening part is the rest, which is negative where the electrons screen the hole better than at the reference. The final state is the one that an SCF with a closed shell reached, and there are no satellites, widths or intensities. Few atoms lie beside a dilute defect, so a shift doesn't show that its peak could be seen. A small v is a vacancy.", "lab_check": "This method missed its lab check, whose mark was a mean miss of 25%. On 36 shifts of a host's atom with one or two known bonds changed, r²SCAN's mean miss was 0.63 eV, or 56% of the measured shifts' mean size (59% in HSE06 and 52% in PBEsol). Of the 34 that were measured at 0.3 eV or more, it gave 33 the right sign and 1 almost no shift, but it gave the smaller shift of Si–H in silicon the wrong sign. All are lines of O, C, Si, Ge or As, so no metal's line was checked, and none was measured at a lone defect in a bulk crystal. They are of the same bond at a surface, at an interface or in a film, where its strain, screening and charge differ. Our shift was too large in 13 of the 14 where our defect was charged (mostly O–H), and too small in 15 of the 22 where it was neutral. On 6 shifts between two forms of a guest, mostly in heavily doped or implanted samples, r²SCAN's mean miss was 2.55 eV (89%), with every sign right. Most of that miss is from two shifts in SiO₂ between forms of opposite charge, which it made about 2.5 times too large.", "known_error": "In our tests in r²SCAN, a cell about twice as large moved 35 shifts at 16 charged defects by a mean 0.02 eV (1.5% of their mean size) and at most 0.08, and 12 shifts at 6 neutral ones by a mean 0.04 eV (6%) and at most 0.15, at a deep defect in silicon. A cutoff of 600 eV with harder PAW files for the light elements moved 20 shifts by a mean 0.01 eV (0.7%). Like atoms' core levels in the perfect cells differ by up to 0.04 eV, and mostly by under 0.01, so a shift of under 0.1 eV means little. Searching 61 defects again, with three times the random moves, found a lower state at 7 of their 183 stable charges (4%).", "lines": [{"line": "C 1s", "atom": "C1", "which": "the defect's own C", "neighbours_in_r²SCAN": "4 O at 1.39 to 1.40 Å", "Bader_charge_in_r²SCAN_e": 2.29, "against": "the line of C_Si(0) in the same crystal", "shift_eV": {"r²SCAN": -0.38, "HSE06": -0.39, "PBEsol": -0.36}, "agreement_between_methods": "The three methods agree on the sign. They span 0.03 eV, or 8% of their mean size.", "parts_in_r²SCAN_eV": {"initial_state": -0.28, "screening": -0.1}, "alignment_and_images_included_in_r²SCAN_eV": 0.09, "reference_sites_in_r²SCAN": [{"neighbours": "4 O at 1.39 to 1.40 Å", "Bader_charge_e": 2.32}]}, {"line": "Sn 3d", "atom": "Sn2", "which": "the defect's own Sn", "neighbours_in_r²SCAN": "4 O at 1.92 to 1.95 Å", "Bader_charge_in_r²SCAN_e": 2.53, "against": "the line of Sn_Si(0) in the same crystal", "shift_eV": {"r²SCAN": 0.15, "HSE06": 0.17, "PBEsol": 0.13}, "agreement_between_methods": "The three methods agree on the sign. They span 0.04 eV, or 27% of their mean size.", "parts_in_r²SCAN_eV": {"initial_state": 0.21, "screening": -0.06}, "alignment_and_images_included_in_r²SCAN_eV": -0.04, "reference_sites_in_r²SCAN": [{"neighbours": "4 O at 1.91 to 1.92 Å", "Bader_charge_e": 2.53}]}, {"line": "O 1s", "atom": "O3", "which": "the O whose bonds the defect changes most, or one of several such, which is on or near a site of its own, 1.4 Å from the nearest part of the defect", "neighbours_in_r²SCAN": "1 C at 1.39 Å and 1 Sn at 1.95 Å", "Bader_charge_in_r²SCAN_e": -1.19, "against": "the line of O in the perfect crystal", "shift_eV": {"r²SCAN": -0.01, "HSE06": 0.04, "PBEsol": 0.01}, "agreement_between_methods": "The three methods agree that it's within 0.1 eV of zero. They span 0.05 eV.", "parts_in_r²SCAN_eV": {"initial_state": 0.67, "screening": -0.68}, "alignment_and_images_included_in_r²SCAN_eV": 0.04, "reference_sites_in_r²SCAN": [{"neighbours": "2 Si at 1.61 to 1.62 Å", "Bader_charge_e": -1.62}]}], "structure_in_r²SCAN": {"shape": "One C lies on a 4-fold site of Si, with 4 O at 1.39 to 1.40 Å. One Sn lies on a 4-fold site of Si, with 4 O at 1.92 to 1.95 Å. Those two atoms are 2.99 Å apart.", "largest_force_eV_per_Å": 0.02, "triplet_above_the_closed_shell_at_this_structure_and_k_point_eV": 5.15, "nearest_and_most_shifted_atoms": {"columns": "atom, x, y and z (Å from the defect's middle), Bader charge (e), and initial-state shift (eV; C 1s, O 1s, Si 2p and Sn 3d) from its own site in the perfect crystal, or for one of the defect's own atoms from its reference", "rows": ["C1 -0.488 1.111 0.873 +2.29 -0.28", "Sn2 0.488 -1.111 -0.873 +2.53 +0.21", "O3 -0.750 0.205 -0.146 -1.19 +0.67", "O4 -1.176 0.737 2.024 -1.39 +0.56", "O5 -0.891 2.369 0.428 -1.38 +0.54", "O6 0.879 1.136 1.182 -1.39 +0.67", "O7 1.684 -1.807 0.459 -1.43 +0.02", "O8 -0.616 -2.483 -1.647 -1.44 -0.02", "O9 1.630 -0.593 -2.336 -1.43 +0.01", "Si10 -2.723 0.862 2.551 +3.23 +0.18", "Si11 -1.725 2.931 -0.884 +3.23 +0.28", "Si12 1.875 0.807 2.466 +3.23 +0.32", "Si13 2.140 0.831 -2.884 +3.22 -0.19", "O14 -3.706 1.288 1.346 -1.61 +0.12", "Si15 2.181 -3.275 0.892 +3.22 -0.13", "Si16 -0.468 -3.522 -2.878 +3.22 -0.10"]}, "references": {"C_Si(0)": "One C lies on a 4-fold site of Si, with 4 O at 1.39 to 1.40 Å.", "Sn_Si(0)": "One Sn lies on a 4-fold site of Si, with 4 O at 1.91 to 1.92 Å."}, "primitive_cell_Å": ["4.9192 0.0000 0.0000", "-2.4596 4.2602 0.0000", "0.0000 0.0000 5.4160"], "supercell_matrix": [[-2, 1, 0], [-2, -3, 0], [2, 1, 2]], "nearest_image_Å": 13}, "run_times": ["r²SCAN relaxation in VASP, with core levels and a triplet's single point, 2 runs (144 atoms): 675 to 1,223 s each on 16 vCPUs (AMD EPYC).", "r²SCAN relaxation of the perfect cell in VASP, with core levels and Bader charges (144 atoms): 271 s on 16 vCPUs (Intel Xeon).", "r²SCAN relaxation in VASP, with core levels, a triplet's single point and Bader charges (144 atoms): 1,082 s on 16 vCPUs (AMD EPYC).", "r²SCAN single point in VASP, and its Bader charges in critic2, 4 runs (144 atoms): 151 to 197 s each on 16 vCPUs (AMD EPYC).", "r²SCAN single points without a core hole and with each, in VASP, from a semilocal warm-up, 4 runs (144 atoms): 248 to 2,166 s each on 16 vCPUs (AMD EPYC).", "HSE06 single point without a core hole, in VASP, from a semilocal warm-up, 4 runs (144 atoms): 511 to 610 s each on 16 vCPUs (AMD EPYC, Intel Xeon).", "HSE06 single point with a core hole, in VASP, from a semilocal warm-up, 6 runs (144 atoms): 548 to 1,044 s each on 16 vCPUs (AMD EPYC, Intel Xeon).", "PBEsol single points without a core hole and with each, in VASP, from a semilocal warm-up, 4 runs (144 atoms): 157 to 330 s each on 16 vCPUs (AMD EPYC).", "PBEsol single point without a core hole, in VASP, from a semilocal warm-up (144 atoms): 74 s on 16 vCPUs (Intel Xeon)."]}